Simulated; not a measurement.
{"formula": "La3Si2", "space_group": "P4/mbm", "property": "magnetic ground state among collinear orders", "method": {"name": "r²SCAN", "program": "dft", "known_error": "On metals with no moment on V to Ni or in an f shell in our tests, it told rightly whether a magnet has a net moment or is an antiferromagnet in 4 of 7, gave moments to 7 of 18 that have no magnetic order, and made weak magnets' moments several times too large."}, "notes": ["The moments are spins alone, and a site's is that within a sphere whose radius is about 0.4 of its atom's shortest bond.", "A label such as La1 counts that element's sites, in the structure's order.", "The polarisation is averaged over about 0.1 eV."], "caution": "Some of these results are doubtful; see the notes after them.", "values": {"magnetic_order": "ferromagnetic", "kind_of_order_is_decided_in_this_method": false, "net_moment_μB_per_formula_unit": 0.73, "magnetisation_T": 0.06, "site_moments_μB": {"La1": 0.12, "La2": 0.09}, "spin_polarisation_at_fermi_level_percent": 33, "list_of_orders": [{"order": "parallel spins", "energy_meV_per_magnetic_atom": 0}, {"order": "no moments", "energy_meV_per_magnetic_atom": 4.6}]}, "structure": {"cell": {"a": 7.954, "c": 4.47}, "sites": [["La", "2a", 0, 0, 0], ["La", "4h", 0.1763, 0.6763, 0.5], ["Si", "4g", 0.3914, 0.8914, 0]], "relaxed_in": "r²SCAN", "starting_structure": "a calculated one from the Materials Project"}, "ground_state": {"method": "r²SCAN", "program": "dft", "energy_above_hull_meV_per_atom": 12}, "notes_on_the_results": {"notes": ["By their coarse meshes of k-points, the list's energies can be several meV off.", "The magnetic order is undecided, since the lowest states are too close to rank with confidence. One of them has no moments, and the values are for another. DFT often gives a metal weak moments that the real one lacks, so this one's may not be real.", "This is the lowest state found from eight collinear starts. The list's distances and energies, per La, are from rougher runs with fewer k-points, on the structure relaxed from parallel spins. With the two compared states relaxed and with the full k-points, the best other state lies 3.7 meV per La higher."]}}